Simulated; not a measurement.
{"formula": "K3AmF8", "space_group": "I4/mmm", "property": "lattice thermal conductivity", "of": {"temperature_K": 300}, "method": {"name": "harmonic phonons by finite displacements in r²SCAN", "program": "Our DFT code for the forces and phonopy 4.13 for the interpolation, with our own scripts for the force constants and sums", "known_error": "In our tests of r²SCAN, 11 of 136 crystals with a measured structure had an imaginary mode, and in 7 crystals whose lowest mode was at 20i to 73i cm⁻¹, VASP's lay within 9 cm⁻¹ of it."}, "notes": ["Wavevectors q are in the reciprocal axes of the conventional cell.", "The vibrations are calculated without spin–orbit coupling, which can shift them with such heavy atoms.", "We haven't tested the vibrations of any compound of Np, Pu, Am or Cm against measurement.", "The remaining notes are on the crystal's structure and ground state.", "Nearly all the compounds of Am from which the hull is built are copies of like elements' compounds, so a missing competing phase is likelier than usual.", "A partly filled 5f shell has several states in r²SCAN, and a calculation can end in one that is up to 0.1 eV per atom above the lowest, with another gap and another ranking of the magnetic orders. In our tests against measurement, r²SCAN bound trivalent americium too weakly, by about 0.8 eV for each Am atom, and tetravalent by 0.4. So it can make americium divalent where it really isn't.", "r²SCAN puts the filled 5f levels of americium too high and the empty ones too low, so the real gap may be much wider than r²SCAN's, as it was by 1.5 to 2 eV in our tests of three dioxides.", "r²SCAN can choose the wrong magnetic order, or give one to a crystal that really has none."], "caution": "Some of these results are doubtful; see the notes after them.", "structure": {"cell": {"a": 5.861, "c": 11.793}, "sites": [["K", "2a", 0, 0, 0], ["K", "4d", 0, 0.5, 0.25], ["Am", "2b", 0, 0, 0.5], ["F", "16m", 0.213, 0.213, 0.3912]], "relaxed_in": "r²SCAN", "starting_structure": "a guess, made by putting other elements into another crystal's structure, with its cell estimated from like compounds, by learned potentials and a fit to DFT's volumes"}, "values": {"conductivity_W_per_m_K": null}, "ground_state": {"method": "r²SCAN", "program": "our DFT code", "energy_above_hull_meV_per_atom": 0, "magnetic_order": "ferromagnetic", "kind_of_order_is_decided_in_this_method": false}, "notes_on_the_results": {"notes": ["No conductivity was calculated, since the Boltzmann equation needs every phonon to be real.", "There are imaginary modes at 3 of the 4 wavevectors that were calculated. The lowest calculated mode is 89i cm⁻¹ at q = (1/2, 0, 1/2). It has 89% of its kinetic energy on F and 11% on K. F moves furthest. So the crystal would distort at 0 K, unless zero-point motion prevents it. Heat can make such a structure stable, which harmonic phonons can't show.", "The remaining notes are on the crystal's structure and ground state.", "The ground state's moments on americium are the spins alone, without the orbital moments that spin–orbit coupling brings. The real moments on americium, and their order, may be quite different, or they may vanish.", "The magnetic order is undecided, since the lowest states are too close to rank with confidence.", "The gap depends on the order: in r²SCAN and on the same k-points, another state, with opposed spins and no net moment, has a gap that is 0.05 eV wider."]}, "run_times": {"this_property": ["Our DFT code, r²SCAN single point (12 atoms, 256 k-points, spin-polarised): 69 s on 4 vCPUs (Intel Xeon).", "Our DFT code, r²SCAN single point, 31 runs (spin-polarised): from 73 s (12 atoms, 256 k-points) to 19 min (24 atoms, 128 k-points) on 16 vCPUs, summing to 3.3 h.", "Our DFT code, PBEsol+U single point, 6 runs (12 atoms, spin-polarised): from 3 s (32 k-points, light settings) to 37 s (256 k-points) on 4 vCPUs, summing to 1.7 min.", "Our DFT code, PBEsol+U search for the lowest filling of the orbitals, 2 runs (12 atoms, 16 k-points, spin-polarised, light settings): 2 s to 2.6 min each on 4 vCPUs.", "Our DFT code, PBEsol+U relaxation (12 atoms, 5×5×5 k-mesh, spin-polarised, 4 steps): 67 s on 4 vCPUs (Intel Xeon).", "Our DFT code, PBEsol+U single point with band energies (12 atoms, 200 k-points, bands at 71 k-points, spin-polarised): 41 s on 16 vCPUs (Intel Xeon).", "Our DFT code, PBEsol+U single point with band energies (12 atoms, 200 k-points, bands at 21 k-points, spin-polarised): 31 s on 4 vCPUs (Intel Xeon).", "Our DFT code, PBEsol+U DFPT permittivity and Born charges with their ground state (12 atoms, 147 k-points, 256-point k-mesh for the field's response in a reduced basis, 960-point k-mesh for the sum of the electric susceptibility, spin-polarised): 6.0 min on 16 vCPUs (Intel Xeon).", "phonopy, phonon spectrum and thermal properties from given force constants (12 atoms): 7 s on 4 vCPUs (Intel Xeon).", "phonopy, phonon density of states from given force constants (12 atoms): 3 s on 4 vCPUs (Intel Xeon).", "Together these used 55 vCPU-hours."]}}